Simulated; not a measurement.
{"title": "HCl splitting its H–Cl bond, from starts over In and P, on bare InP(110)", "sort": "an etchant's dissociation", "process": "chemical etching, by neutral molecules or atoms in a vacuum, with no ions, light or solvent", "equation": "the surface + HCl(g) → Cl (on 1 In) + H (on 1 P)", "notation": "A star marks an atom that is bound to the rest of the solid, a dot a dangling bond, and (g) one molecule or atom in the gas.", "surface": "bare InP(110).", "molecules": ["HCl, hydrogen chloride"], "series": [{"series": "A molecule parts over two of the surface's atoms (the proton's relay: none; the surface: bare InP(110); the atoms to which its halves are drawn: In and P)", "what_changes": "the etchant", "here": "HCl"}, {"series": "A molecule parts over two of the surface's atoms (the etchant: HCl; the proton's relay: none; the atoms to which its halves are drawn: a cation and P)", "what_changes": "the surface and its site", "here": "bare InP(110); In and P"}, {"series": "A molecule parts over two of the surface's atoms (the etchant: HCl; the proton's relay: none; the surface: bare InP(110); the atoms to which its halves are drawn: In and P; the earlier steps' gas: HCl)", "what_changes": "the number of earlier steps on that atom", "here": "0"}], "method": {"slab": "The slab was cut from the bulk crystal, with 5 atomic layers and a bare, relaxed back. The lowest 2 are held. For this record DFT relaxed all but the 24 held atoms of the slab's 60 (In₃₀P₃₀), in a periodic cell of 12.49 by 11.77 Å at 90° (1.47 nm²) that is 25 Å high. The cell's sides and the held atoms' places were set beforehand, with our DFT code, another plane-wave PAW code.", "dft": "Plane-wave PAW DFT in VASP 6.6.1, with a cutoff of 500 eV, a 2×2 mesh of k-points shifted from Γ by 0.5 and 0.5 of a step, Gaussian smearing of 0.01 eV and a dipole correction. Each gas is one molecule in a box, at the same cutoff. The PAW datasets are VASP's Cl_h, H_GW, In_d and P_h, whose projectors are applied in real space on slabs. Structures were converged on r²SCAN+rVV10's own forces, to 0.03 eV/Å unless a doubt says otherwise, by our optimiser, in which a learned potential only chooses the next point. Each energy is then a single point from a fresh start, with its total moment held at a whole number. Where a closed shell on a slab had orbitals that polarise easily, or a narrow gap, a start with opposed moments was tried too, and a triplet if that won, if the gap was narrow or, in r²SCAN+rVV10, if one atom had filled and empty levels close together. A molecule with a small gap was tried at other total moments. Other methods began from r²SCAN+rVV10's moments, and on a slab kept an open shell's total. The lowest state is given, and that search can miss a lower one. The values in HSE06-D3(BJ), rev-vdW-DF2 and RPBE are such single points on r²SCAN+rVV10's structures, and not those methods' own minima or saddles. RPBE has no dispersion term, so can put a state that dispersion binds, as it does a large adsorbed molecule, far too high. Short launches in RPBE start each run, seed its spins, and print the charges of r²SCAN+rVV10's orbitals, which they then hold still. Their energies and forces, of which VASP can warn, aren't used. HSE06's exact exchange is on VASP's coarser grid (PRECFOCK = Fast), which by an estimate puts about 1% of such cases off by 0.02 to 0.05 eV, or over 10% of a small value.", "search": "Paths were searched with the potential PET-MAD (PET-MAD-S 1.6, learned from r²SCAN without spin), with D3(BJ) added. From 4 choices of reacting atoms it relaxed 98 poses with the bonds half made, tried to climb from 5 of them to saddles, and drove the bonds from 10 other starts, and found 12 paths, repeats included. The choices were of these sorts: over two bonded atoms; over two atoms that aren't bonded. One of the lowest paths was then tried in DFT. A lower path, or another reaction altogether, may exist. Any barrier between the gas and the path's start wasn't searched for in DFT. Beside those counts, a second search from 24 new starts, with another learned potential, offered DFT two further paths.", "zero_point_terms": "They are harmonic, from the vibrations of 10 atoms at and around the reacting bonds, with all the others held. DFT's are from central differences of 0.03 Å, which soften the turning of an X–H, so that a free H₂'s or HF's reads up to about 200i cm⁻¹. "}, "known_errors": ["This sort of step hasn't been checked against measurements. Where 17 saddles from the same search were set against experiments, mostly for small molecules on silicon and metals, r²SCAN+rVV10's energy from the gas was off by 0.38 eV on average (70% of their mean size), and too low in 16. These checks, and any counts of repeated searches, are from calculations in our DFT code, another code. The quickest 26 of 28 steps that were searched afresh in both codes had the same sort of outcome, though in one a search found only a part of the path. Their r²SCAN+rVV10 barriers and other energies differed by a mean 0.018 eV (under 2%), and by at most 0.05 eV but for two reaction energies (0.13 and 0.28 eV), whose searches probably found different products. The other 2 weren't compared.", "In a random 44 steps with a whole barrier, a harder search from another seed moved that by a mean 0.04 eV (3%), and lowered no highest saddle by over 0.05 eV, but in two it found only a barrier 0.3 or 0.5 eV (5 or 48%) higher. Of eight with a partial or stray path, it lowered one by 1.05 eV (75% of those barriers' mean). Of 11 with no barrier, it gave a saddle in one. ", "Energies are electronic ones, extrapolated to no smearing, with no zero-point, thermal or entropy terms and no spin–orbit coupling. They hold for this slab and coverage, and the slab's size wasn't varied for this case."], "reacting_bonds": {"mechanism_searched": "The molecule's Cl is drawn towards In, but may end elsewhere. Its H is drawn towards P, but may end elsewhere.", "site_and_mechanism": "over two atoms that aren't bonded", "bonds_to_break": ["Cl61–H62"], "pairs_that_the_search_drew_together": ["In49–Cl61", "P60–H62"]}, "outcome": "No barrier was found along this path. DFT followed it downhill to the reacted state. It starts 0.25 eV below the reactants apart, with the gas's nearest atom 2.9 Å from one of the surface's. The gas can also stay whole, as the adsorbed complex, and the barrier from that is unknown.", "values": [{"quantity": "barrier from the path's start to its end", "definition": "No saddle was found, in r²SCAN+rVV10. The other methods didn't test that.", "eV": {"r²SCAN+rVV10": 0.0}}, {"quantity": "adsorption energy", "definition": "The energy of the adsorbed complex less that of the reactants apart. It's negative where the gas binds, before it reacts. Only places near the reacting sites were searched.", "eV": {"r²SCAN+rVV10": -0.37, "HSE06-D3(BJ)": -0.38, "rev-vdW-DF2": -0.3, "RPBE": 0.04}, "agreement": "The slab's 3 methods with dispersion agree on the sign, and span 0.08 eV, or 22% of r²SCAN+rVV10's value. RPBE, without dispersion, has the opposite sign to r²SCAN+rVV10.", "zero_point_term_to_add_eV": {"r²SCAN+rVV10": 0.03}}, {"quantity": "reaction energy", "definition": "The energy of the path's end less that of the reactants apart. It's negative where the step releases energy. The product is the minimum in which this path ends, and may not be the lowest.", "eV": {"r²SCAN+rVV10": -1.37, "HSE06-D3(BJ)": -1.38, "rev-vdW-DF2": -1.25, "RPBE": -0.83}, "agreement": "The slab's 3 methods with dispersion agree on the sign, and span 0.13 eV, or 9% of r²SCAN+rVV10's value. RPBE, without dispersion, has the same sign as r²SCAN+rVV10.", "zero_point_term_to_add_eV": {"r²SCAN+rVV10": 0.06}}, {"quantity": "reaction energy to the lowest product found", "definition": "The energy of the same bond's splitting, to the lowest product of a separate search over sites and conformers, which a learned potential proposed and DFT relaxed. No path to that product was calculated. This case's series take this value. Its route or site: over two bonded atoms. In it In49 is bonded to Cl61, P59, P43 and P55; P55 is bonded to H62, In51, In40 and In49; Cl61 is bonded to In49; H62 is bonded to P55.", "eV": {"r²SCAN+rVV10": -1.52, "HSE06-D3(BJ)": -1.55, "rev-vdW-DF2": -1.37, "RPBE": -0.99}, "agreement": "The slab's 3 methods with dispersion agree on the sign, and span 0.18 eV, or 12% of r²SCAN+rVV10's value. RPBE, without dispersion, has the same sign as r²SCAN+rVV10."}], "states": {"about": "All of these are r²SCAN+rVV10's, unless a key names another method. An atom's number is its place in the cell, and a bonded neighbour is any atom within about 1.3 times the sum of the covalent radii, which at a saddle can be a mere contact. Energies count from the surface before the step, with any arriving gas far away. Stiff vibrations are the harmonic ones above 1300 cm⁻¹, of the atoms around the reacting bonds alone. A slab's gap and edges are those of the whole thin slab at its k-points, surface states and underside included, so they aren't the material's own. Those points omit Γ, so they can overstate even the slab's gap, and serve only to compare states. Where a molecule has no bound empty level, its LUMO is a state of its box. The dipole is the whole cell's, and is positive where its positive end is on top. Bader's charges are from VASP's smooth valence density, in basins that critic2 found, and in tests lay up to 0.23 e from those of our DFT code (about 6% of Si's, and 10% of H's). ", "in_order": [{"state": "the surface before the step", "is": "a minimum", "bonded_neighbours_Å": {"In49": "P55 2.51, P59 2.51, P43 2.52", "P60": "In50 2.51, In54 2.51, In37 2.57"}, "bader_charges_e": {"In49": 0.84, "P60": -0.79}, "gap_eV": {"r²SCAN+rVV10": 1.86, "HSE06-D3(BJ)": 2.24}, "band_edges_from_the_vacuum_eV": {"r²SCAN+rVV10": {"highest_filled": -5.66, "lowest_empty": -3.8}, "HSE06-D3(BJ)": {"highest_filled": -5.86, "lowest_empty": -3.61}}, "dipole_e_Å": 0.0}, {"state": "the arriving gas", "is": "a molecule of HCl", "lengths_Å": {"Cl61–H62": 1.28}, "stiff_vibrations_per_cm": [2979], "bonded_neighbours_Å": {"Cl61": "H62 1.28", "H62": "Cl61 1.28"}, "bader_charges_e": {"Cl61": -0.3, "H62": 0.3}, "homo_lumo_gap_eV": {"r²SCAN+rVV10": 7.79, "HSE06-D3(BJ)": 8.3}}, {"state": "the adsorbed complex", "is": "a minimum off the path, the lowest that was found with the gas whole, which may lie at another site", "energy_eV": -0.37, "lengths_Å": {"Cl61–H62": 1.29, "Cl61–In49": 2.94, "H62–In49": 3.1}, "stiff_vibrations_per_cm": [2879], "bonded_neighbours_Å": {"In49": "P59 2.52, P43 2.52, P55 2.53, Cl61 2.94", "Cl61": "H62 1.29, In49 2.94", "H62": "Cl61 1.29"}, "bader_charges_e": {"In49": 0.9, "Cl61": -0.3, "H62": 0.32, "sum over the atoms from the gas": 0.02}, "gap_eV": {"r²SCAN+rVV10": 1.87, "HSE06-D3(BJ)": 2.25}, "dipole_e_Å": 0.21}, {"state": "the path's start", "is": "no minimum, but the point from which DFT's free relaxation began, as the potential's search placed it", "energy_eV": -0.25, "lengths_Å": {"Cl61–H62": 1.29, "In49–Cl61": 4.34, "P60–H62": 2.9}}, {"state": "the path's end", "is": "a minimum", "energy_eV": -1.37, "lengths_Å": {"Cl61–H62": 2.83, "In49–Cl61": 2.42, "P60–H62": 1.41}, "stiff_vibrations_per_cm": [2401], "bonded_neighbours_Å": {"In49": "Cl61 2.42, P59 2.55, P55 2.56, P43 2.58", "P60": "H62 1.41, In50 2.56, In54 2.56, In37 2.61", "Cl61": "In49 2.42", "H62": "P60 1.41"}, "bader_charges_e": {"In49": 1.07, "P60": -0.21, "Cl61": -0.67, "H62": -0.38, "sum over the atoms from the gas": -1.04}, "gap_eV": {"r²SCAN+rVV10": 1.84, "HSE06-D3(BJ)": 2.24}, "dipole_e_Å": -0.23}]}, "structures": {"about": "Positions in Å of the reacting groups and the atoms that hold them, with the vacuum along +z. The minima and saddles are r²SCAN+rVV10's. The slab is periodic in its plane, so two bonded atoms may be printed a cell apart.", "the path's start": "In37 2.10 -2.95 12.56; P43 4.17 -1.48 12.49; In49 4.16 0.40 14.18; In50 4.19 -5.48 14.14; In54 0.01 -5.48 14.14; P55 6.25 1.66 14.79; P59 2.09 1.67 14.80; P60 2.10 -4.25 14.79; Cl61 2.93 -1.62 17.82; H62 2.60 -2.70 17.19", "the path's end": "In37 2.13 -2.86 12.40; P43 4.18 -1.41 12.48; In49 4.12 0.17 14.52; In50 4.40 -5.58 14.13; In54 -0.22 -5.60 14.10; P55 6.20 1.63 14.82; P59 2.09 1.69 14.81; P60 2.08 -4.53 14.41; Cl61 3.90 -1.57 16.20; H62 2.10 -3.63 15.50"}, "run_times": ["search for the step's paths with the learned potential PET-MAD and D3(BJ) (62 atoms): 354 s on 16 vCPUs (AMD EPYC).", "starts for a second search with the learned potential PET-MAD and D3(BJ) (62 atoms): 125 s on 8 vCPUs (AMD EPYC).", "searches for saddles and their ends with a learned potential, and not DFT (62 atoms): 20 s on one shared H100.", "single points on a second search's paths with the learned potential PET-MAD and D3(BJ) (62 atoms): 41 s on 4 vCPUs (AMD EPYC).", "r²SCAN+rVV10 relaxation in VASP, with the learned potential PET-MAD choosing the steps, 4 runs (60 to 62 atoms): 453 to 832 s each on 32 vCPUs (AMD EPYC, Intel Xeon).", "r²SCAN+rVV10 single point in VASP, after a rough start in RPBE, 6 runs (60 to 62 atoms): 400 to 822 s each on 32 vCPUs (AMD EPYC, Intel Xeon).", "r²SCAN+rVV10 relaxation of a molecule in VASP, with the learned potential PET-MAD choosing the steps (2 atoms): 57 s on 8 vCPUs (AMD EPYC).", "r²SCAN+rVV10 single point of a molecule in VASP, after a rough start in RPBE (2 atoms): 91 s on 8 vCPUs (AMD EPYC).", "r²SCAN+rVV10 search for saddles and their ends in VASP, with the learned potential PET-MAD choosing the steps (62 atoms): 4,102 s on 32 vCPUs (AMD EPYC).", "search for the lowest product with the learned potential PET-MAD and D3(BJ) (62 atoms): 75 s on 16 vCPUs (Intel Xeon).", "rev-vdW-DF2 single point in VASP, after a rough start in RPBE, 4 runs (60 to 62 atoms): 270 to 467 s each on 32 vCPUs (AMD EPYC, Intel Xeon).", "RPBE single point in VASP, after a rough start in RPBE, 4 runs (60 to 62 atoms): 174 to 272 s each on 32 vCPUs (AMD EPYC).", "HSE06-D3(BJ) single point in VASP, after a rough start in RPBE, 4 runs (60 to 62 atoms): 3,495 to 7,733 s each on 32 vCPUs (Intel Xeon).", "rev-vdW-DF2 single point of a molecule in VASP, after a rough start in RPBE (2 atoms): 48 s on 8 vCPUs (AMD EPYC).", "RPBE single point of a molecule in VASP, after a rough start in RPBE (2 atoms): 26 s on 8 vCPUs (AMD EPYC).", "HSE06-D3(BJ) single point of a molecule in VASP, after a rough start in RPBE (2 atoms): 37 s on 8 vCPUs (AMD EPYC).", "r²SCAN+rVV10 force constants by finite differences in VASP, 3 runs (60 to 62 atoms): 7,154 to 13,521 s each on 32 vCPUs (AMD EPYC, Intel Xeon).", "r²SCAN+rVV10 force constants by finite differences in VASP (2 atoms): 359 s on 8 vCPUs (AMD EPYC)."]}